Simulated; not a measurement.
{"fragment": "Ti(CH3C(CH3)O)", "formula": "TiC3H6O", "face": "Al₃Ti(110)", "about": "Part of a network of reactions for the thermal atomic layer deposition of Al3Ti on itself. The slab was cut from the crystal at rev-vdW-DF2's lattice (a = 3.833, c = 8.610 Å), and is 8.1 Å thick, with its lowest 57% of atoms held and Al outermost. In rev-vdW-DF2 it had the lowest surface energy of 23 endings of 9 low-index faces that aren't polar, each in its smallest cell, at chemical potentials midway between those of the film's equilibria with its two neighbouring solids. In rev-vdW-DF2's tests of this slab with Cl, CO and an adatom, a finer k-mesh than the energies' moved an energy of adsorption by up to 0.03 eV (1.9%), a wider cell (where the site was the same) by 0.007 eV (0.5%), and more held layers by 0.07 eV (4.5%), where the percentages are of those energies' mean size.", "method": "Plane-wave PAW DFT. rev-vdW-DF2 made the structures and vibrations, from starts that learned potentials proposed, and r²SCAN+rVV10, optB88-vdW and RPBE are single points on those structures. optB88-vdW is close kin to rev-vdW-DF2, so their agreement shows little, and RPBE has no dispersion, so it binds large fragments too weakly. A star marks what is adsorbed. Each fragment is alone in its cell on a clean face, where a film that grows is crowded and rough. Energies are electronic, with no zero-point energy unless they say so. The slab is Al66Ti18, with its lowest 48 atoms held, in a cell of 1.40 nm² by 25 Å, with a dipole correction. Its k-mesh is 2×2 shifted for structures and 3×3 shifted for energies, which are extrapolated from a Gaussian smearing of 0.2 eV. Each energy had a search for lower electronic states. rev-vdW-DF2's also tested for a magnet, and the other methods have spin only where it found one. Free molecules and solids were relaxed in rev-vdW-DF2 too, in cells and meshes of their own, and each method has one cutoff for them and the slab. Atoms count as bonded within 1.22 times the sum of their covalent radii plus 0.1 Å, and hollows of different stacking aren't told apart. Wavenumbers are with the slab held still, so by the reduced mass the stretch of a bond to one of its atoms is too low, by up to about half where that atom is much the lighter.", "search": "The learned potential PET-MAD relaxed 112 starts, which were made by docking it at random sites. It then tried 96 changes to the lowest. Another learned potential relaxed 144 more starts. DFT relaxed 5 of the proposed structures.", "known_errors": ["Against 9 binding energies of H, O and small molecules on Ru, Rh and Ir, derived from measurements, the mean absolute error was 0.33 eV (29% of the mean size) in rev-vdW-DF2, 0.49 (43%) in r²SCAN+rVV10, 0.33 (29%) in optB88-vdW and 0.29 (25%) in RPBE. In rev-vdW-DF2, all of them were too strong. RPBE's error is mostly that of NH₃ and two alkanes, which it binds too weakly or not at all. In rev-vdW-DF2, 7 differences between them of over 0.2 eV (0.61 on average) were 25% off, and 100% had the right sign. So rev-vdW-DF2 missed our pass mark (0.2 eV and 25%, with differences under 50% off and 85% right in sign). Trends between faces are barely tested. No measured case had a halogen, a precursor or a large ligand, or was on Mo or a compound.", "In all 26 whole reactions that were checked against tabulated enthalpies (of metal halides, carbonyls and RuO₄), all four methods put the way from the gaseous precursor to the film too far uphill, by a mean 1.6 to 1.9 eV a molecule (47% to 57% of the mean size). Their spread doesn't show this error, and how it's shared among the steps is unknown.", "A random 75 early fragments were searched again, about three times as hard and from another seed. In rev-vdW-DF2 that found a state over 0.1 eV lower (3% of a mean formation energy) in 6 of them, by at most 0.8 eV. The larger ones among them had had about 50 to 65 starts on PET-MAD, where later ones have 112."], "formation_energy_eV": {"reaction": "Ti(solid) + 3 CH4(g) + H2O(g) → Ti(CH3C(CH3)O)* + 4 H2(g)", "rev-vdW-DF2": 1.39, "r²SCAN+rVV10": 1.42, "optB88-vdW": 1.28, "RPBE": 2.59, "range": "1.31 eV, 78% of their mean size (0.14 eV without RPBE)", "signs": "agree"}, "in_rev-vdW-DF2": {"bonded": "Ti to 4 Al and 1 Ti; C to 1 Al; O to 1 Al", "bonds_to_the_slab_Å": {"Ti1–Ti(s)": [2.44], "Ti1–Al(s)": [2.71, 2.76, 2.83, 2.83], "C6–Al(s)": [2.26], "O11–Al(s)": [1.92]}, "own_bonds_Å": {"Ti1–C6": 2.25, "C2–C6": 1.52, "Ti1–C7": 2.56, "C6–C7": 1.53, "Ti1–O11": 2.03, "C6–O11": 1.47}, "bader_charge_e": -0.57, "bader_charges_e": {"Ti1": 0.83, "C2": 0.02, "C6": -0.17, "C7": -0.03, "O11": -1.24}, "work_function_eV": {"clean": 4.3, "with_it": 3.87}, "d_band_centre_of_the_bonded_atoms_when_clean_eV": 1.23, "moment_of_the_cell_μB": 1.0, "largest_move_of_a_slab_atom_Å": 0.18, "poses_and_their_eV_above_it_on_the_structures_mesh": [["Ti to 4 Al and 1 Ti; C to 1 Al; O to 1 Al", 0.0], ["Ti to 4 Al and 1 Ti; C to 1 Al", 0.06], ["Ti to 5 Al; C to 1 Al", 0.08], ["Ti to 5 Al and 1 Ti; C to 1 Al; O to 1 Al", 0.18], ["Ti to 4 Al and 1 Ti; O to 1 Al", 0.35]], "structure_Å": "Ti1 0.00 0.00 1.04; C2 -0.60 3.34 2.62; H3 -0.09 3.43 3.60; H4 -1.66 3.62 2.74; H5 -0.13 4.06 1.93; C6 -0.47 1.90 2.13; C7 -1.03 0.94 3.18; H8 -2.06 1.23 3.42; H9 -0.42 0.95 4.09; H10 -1.12 -0.14 2.88; O11 0.94 1.58 1.89; Ti(s) 0.03 -0.03 -1.40; Al(s) -1.34 -2.30 0.09; Al(s) 1.48 2.15 0.14; Al(s) 1.38 -2.27 0.07; Al(s) -1.38 2.12 0.07"}, "doubts": ["Some of these results are doubtful; see the notes after them."], "notes_on_the_results": {"doubts": ["It has a moment in r²SCAN+rVV10 that differs from rev-vdW-DF2's by over 2 μB, so that energy may include the slab's own magnetism."]}, "run_times": ["a search for a fragment's poses with the learned potential PET-MAD (95 atoms): 706 s on 16 vCPUs (Intel Xeon).", "relaxations with a learned potential, and not DFT (95 atoms): 20 s on one shared H100.", "rev-vdW-DF2 relaxation of a slab, 6 runs (84 to 95 atoms): 22 to 455 s each on 16 vCPUs (AMD EPYC, Intel Xeon).", "rev-vdW-DF2 single point on a slab, with a search for lower electronic states, 4 runs (84 to 95 atoms): 16 to 457 s each on 16 vCPUs (AMD EPYC, Intel Xeon).", "r²SCAN+rVV10 single point on a slab, with a search for lower electronic states, 2 runs (84 to 95 atoms): 87 to 2,307 s each on 16 vCPUs (AMD EPYC, Intel Xeon).", "optB88-vdW single point on a slab, with a search for lower electronic states, 2 runs (84 to 95 atoms): 23 to 148 s each on 16 vCPUs (AMD EPYC).", "RPBE single point on a slab, with a search for lower electronic states, 2 runs (84 to 95 atoms): 21 to 361 s each on 16 vCPUs (AMD EPYC, Intel Xeon).", "rev-vdW-DF2 force constants of an adsorbate by finite differences in the DFT code, 2 runs (95 atoms): 499 to 1,065 s each on 16 vCPUs (AMD EPYC, Intel Xeon)."]}